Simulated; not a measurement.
{"formula": "CaIrVO6", "space_group": "C2/c", "property": "Mössbauer parameters", "of": {"nucleus": "193Ir"}, "method": {"name": "r²SCAN", "program": "dft", "known_error": "These runs use the DFT code's usual PAW data, as the ground state did."}, "notes": ["The hyperfine field rests on the calculated magnetic order, leaves out its orbital and dipolar parts, which can be as large, and isn't given as a value. It has hardly been tested at this nucleus, and may be several times off.", "Spin–orbit coupling is left out, which can move the gradients at and beside Ir. In our tests it moved some heavy elements' by next to nothing, and Bi's in Bi₂Se₃ by over half.", "The gradients are those of the magnetic state, whose order, uneven filling of the orbitals or slight distortion can give a site a gradient or an asymmetry that the structure's symmetry forbids.", "The gradient at Ir depends on how its open d shell is filled, which spin–orbit coupling, left out here, can change. In our tests on four salts of Fe with nearly degenerate d orbitals, the splittings were mostly 1.6 to 3 times too large.", "The remaining notes are on the crystal's structure and ground state.", "The magnetic orders were compared without spin–orbit coupling, which is strong on Ir, and can change which is lowest.", "r²SCAN can choose the wrong magnetic order, or give one to a crystal that really has none."], "caution": "The crystal's structure or ground state is in some doubt; see the notes after the results.", "values": {"sites": {"Ir": {"isomer_shift_mm_per_s": 0.13, "quadrupole_splitting_mm_per_s": -2.03, "Vzz_1e21_V_per_m2": -12.5, "asymmetry": 0.58, "Vzz_axis": "towards a neighbouring O", "contact_hyperfine_field_T": null}}}, "structure": {"cell": {"a": 4.964, "b": 8.633, "c": 10.358, "beta": 92.41}, "sites": [["Ca", "4a", 0, 0, 0], ["Ir", "4e", 0, 0.3394, 0.25], ["V", "4e", 0, 0.64, 0.25], ["O", "8f", 0.1285, 0.4931, 0.6339], ["O", "8f", 0.172, 0.1799, 0.6527], ["O", "8f", 0.1855, 0.1765, 0.153]], "relaxed_in": "r²SCAN", "starting_structure": "a calculated one from the Alexandria database"}, "ground_state": {"method": "r²SCAN", "program": "dft", "energy_above_hull_meV_per_atom": 123, "magnetic_order": "antiferromagnetic"}, "notes_on_the_results": {"notes": ["The parameters are for atoms at rest. Velocities are for the γ ray of 73 keV. The splitting has the sign of eQVzz, for the ground level's tabulated quadrupole moment Q of +751 mb (Stone, IAEA, INDC(NDS)-0833, 2021).", "At Ir the calculation gives a contact hyperfine field of size 57.5 T.", "By Löwdin's projections in the DFT code, Ir's d orbitals hold 6.74 electrons, and dxy + dx²−y² − (dxz + dyz)/2 − dz² is +0.29, with z along the axis of Vzz. These counts move charge from anions to cations, so they compare only between sites with like neighbours, and to about 0.03 electron. A positive imbalance makes Vzz more positive, but uneven p orbitals, which aren't counted, often outweigh it.", "The isomer shift is against Ir metal, from the density at the nucleus by a straight line that is fitted to the measured shifts of 7 sites. So few sites make the known error itself unsure, and five of them are complex ions, which we calculated in salts of our own choice.", "The remaining notes are on the crystal's structure and ground state.", "The crystal's relaxation began in space group P-31c with 18 atoms in the primitive cell, and didn't keep that symmetry.", "The pattern of the opposed spins is in doubt, since the order that was lowest in rougher runs seems to lack a change of structure by which the ground state gained.", "Against the structure on which the magnetic orders were first compared, the lowest one's relaxation strains the crystal by up to 2.3% and shifts atoms by up to 0.23 Å.", "Without a U, the gap in r²SCAN of a compound with moments on an open d shell can be several times too narrow.", "We don't give the band gap with spin–orbit coupling, which is in doubt."]}, "run_times": {"this_property": ["r²SCAN single point with electric field gradients (36 atoms, 96 k-points, spin-polarised): 51 s on 16 vCPUs (Intel Xeon).", "r²SCAN single point (36 atoms, 96 k-points, spin-polarised): 77 s on 16 vCPUs (AMD EPYC).", "Together these used 34 vCPU-minutes."]}}